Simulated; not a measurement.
{"material": "Au₃In on ZnTe(001)", "family": "metallic compounds on III–V and II–VI semiconductors", "design": {"semiconductor": "ZnTe", "face": "(001)", "contact": "Au3In"}, "name": "Au₃In on ZnTe(001)", "semiconductor": "ZnTe", "semiconductor_face": "(001)", "contact": "Au3In", "contact_structure": "relaxed from COD 1510500", "contact_space_group": "Pmmn", "spin": "none, so any magnetic order is left out", "terminating_element": null, "segregated_element": null, "method": "Periodic cells of alternating semiconductor and contact, each with two interfaces and its own orientation of the contact, which takes the strain. The learned potential PET-MAD chose each cell's endings and arrangement. Our DFT code then relaxed all but the semiconductor's middle in r²SCAN (PAW, 480 eV). A barrier joins r²SCAN's Fermi level to the bulk's HSE06 band edges through the electrostatic potential in that middle, with spin–orbit coupling in the valence edge. It and the interface energy are means of the cell's two interfaces. The interface energy is against the bulk semiconductor and the strained contact, whose strain energy is the learned potential's, at the chemical potentials given, which are in the middle of any range that is left free, and against the pure element for any added atoms. That with no reservoir has each cell at the potentials that favour it least, of those that the two crystals allow. A relaxation has settled once its forces are under 0.12 eV/Å and the next step promises under 0.03 eV, or once they are under 0.35 eV/Å and two steps have gained under 0.03 eV.", "check_against_measurements": {"summary": "This method failed its comparison with measurements on such contacts. Against 47 published barriers of cleanly laid contacts on III–V crystals, nearly all pure metals and two on an antimony-covered face, it was 0.30 eV off (root mean square), and 0.19 eV too low on average. The difference between two contacts on one crystal was 0.22 eV off, which is worse than the 0.17 eV of predicting none, though the difference between two semiconductors under one metal did beat that. These compounds, the ordered alloys and interface energies are unchecked. So these values are this method's, and aren't known to be a real contact's.", "properties": {}}, "notes": ["every interface is clean and at 0 K; the search lets the outer 3 to 4 Å of each crystal mix, which for a reactive metal can take up most or all of the contact, as that may be only 11 Å thick", "the search is short and can miss the lowest arrangement, and the barriers have no image lowering or band bending", "the k-mesh is shifted to leave out the zone's centre, so states at a band's very edge aren't sampled; a negative barrier means that the Fermi level lies in the band, and its size is rough", "VASP supplied the band edges' small steps from the k-mesh to the true extrema, and the spin–orbit shift", "the comparison with measurements above has no II–VI crystal; in a separate one, electron barriers on ZnS, ZnTe and CdTe were nearly 0.4 eV too low"], "caution": "Some of these results are doubtful; see the notes after them.", "electron_barrier_eV": 1.24, "hole_barrier_eV": 0.72, "hse06_band_gap_eV": 1.96, "interface_energy_J_per_m2": 0.39, "interface_energy_with_no_reservoir_J_per_m2": 0.76, "values_are": "means over the cells", "cells_without_a_result": 0, "barrier_standard_error_eV": 0.07, "barrier_standard_error_is": "from the 0.14 eV by which such a contact's cells usually scatter", "chemical_potentials_against_the_elements_eV": {"Zn": -0.57, "Te": -0.57, "Au": -0.1, "In": -0.29}, "cells": [{"contact_face": "(110)", "contact_strains_percent": [1.7, -7.0], "area_angstrom2": 112.2, "formula": "Au53In25Te48Zn42", "electron_barrier_eV": 1.17, "hole_barrier_eV": 0.79, "interface_energy_J_per_m2": 0.28, "rough_electron_barriers_at_the_semiconductors_upper_and_lower_faces_from_the_field_in_its_middle_eV": [1.23, 1.11], "k_mesh": [4, 2, 1], "largest_force_eV_per_angstrom": 0.042, "relaxation_settled": true, "thickest_mixed_layer_angstrom": 0.0, "contact_atoms": 78, "contact_atoms_over_3.6_angstrom_from_the_semiconductors": 66, "structure_from_the_learned_potential": {"lattice_angstrom": [[8.647, 0.0, 0.0], [0.0, 12.971, 0.0], [3.458, 5.942, 38.062]], "species": ["Au", "Au", "Au", "Au", "Au", "Au", "Au", "Au", "Au", "Au", "Au", "Au", "Au", "Au", "Au", "In", "In", "In", "In", "In", "In", "In", "Au", "Au", "Te", "Te", "Te", "Te", "Te", "Te", "Zn", "Zn", "Zn", "Zn", "Zn", "Zn", "Te", "Te", "Te", "Te", "Te", "Te", "Zn", "Zn", "Zn", "Zn", "Zn", "Zn", "Te", "Te", "Te", "Te", "Te", "Te", "Zn", "Zn", "Zn", "Zn", "Zn", "Zn", "Te", "Te", "Te", "Te", "Te", "Te", "Zn", "Zn", "Zn", "Zn", "Zn", "Zn", "Te", "Te", "Te", "Te", "Te", "Te", "Zn", "Zn", "Zn", "Zn", "Zn", "Zn", "Te", "Te", "Te", "Te", "Te", "Te", "Zn", "Zn", "Zn", "Zn", "Zn", "Zn", "Te", "Te", "Te", "Te", "Te", "Te", "Zn", "Zn", "Zn", "Zn", "Zn", "Zn", "Te", "Te", "Te", "Te", "Te", "Te", "In", "In", "In", "In", "In", "In", "Au", "Au", "Au", "Au", "Au", "Au", "Au", "Au", "Au", "Au", "Au", "Au", "Au", "Au", "Au", "Au", "Au", "Au", "In", "In", "In", "In", "In", "In", "Au", "Au", "Au", "Au", "Au", "Au", "Au", "Au", "Au", "Au", "Au", "Au", "Au", "Au", "Au", "Au", "Au", "Au", "In", "In", "In", "In", "In", "In"], "cartesian_positions_angstrom": [[0.625, 9.473, -16.172], [6.055, 0.81, -15.143], [3.603, 10.027, -15.722], [6.872, 5.759, -15.034], [1.703, 1.781, -15.176], [2.575, 4.427, -14.095], [6.316, 10.97, -14.772], [1.884, 11.97, -14.371], [0.5, 6.316, -13.476], [1.818, 8.934, -13.657], [4.032, 2.095, -13.464], [4.581, 6.244, -13.467], [8.407, 0.818, -13.377], [7.56, 8.564, -13.975], [8.364, 3.642, -13.315], [4.646, 9.014, -13.268], [4.366, 12.391, -13.144], [8.374, 11.037, -12.731], [6.832, 6.474, -11.968], [1.804, 2.182, -11.937], [6.348, 2.164, -12.037], [2.527, 6.522, -11.735], [2.397, 10.814, -11.693], [5.781, 10.76, -11.484], [2.152, 4.305, -9.898], [2.13, 12.964, -9.975], [6.478, 4.317, -9.981], [6.524, 8.604, -9.924], [6.432, 0.021, -9.959], [2.239, 8.715, -9.883], [8.615, 4.327, -8.4], [-0.027, 12.954, -8.447], [4.286, 0.042, -8.427], [8.677, 8.658, -8.404], [4.335, 4.316, -8.402], [4.388, 8.632, -8.358], [4.326, 2.174, -6.878], [4.327, 6.465, -6.873], [4.33, 10.835, -6.898], [-0.007, 2.152, -6.903], [-0.002, 6.49, -6.888], [8.648, 10.814, -6.891], [6.486, 10.809, -5.35], [6.486, 2.162, -5.35], [6.486, 6.486, -5.35], [2.162, 10.809, -5.35], [2.162, 2.162, -5.35], [2.162, 6.486, -5.35], [6.486, 12.971, -3.822], [6.486, 4.324, -3.822], [6.486, 8.647, -3.822], [2.162, 12.971, -3.822], [2.162, 4.324, -3.822], [2.162, 8.647, -3.822], [0.0, 8.647, -2.293], [0.0, 0.0, -2.293], [0.0, 4.324, -2.293], [4.324, 8.647, -2.293], [4.324, 0.0, -2.293], [4.324, 4.324, -2.293], [0.0, 10.809, -0.764], [0.0, 2.162, -0.764], [0.0, 6.486, -0.764], [4.324, 10.809, -0.764], [4.324, 2.162, -0.764], [4.324, 6.486, -0.764], [2.162, 6.486, 0.764], [2.162, 10.809, 0.764], [2.162, 2.162, 0.764], [6.486, 6.486, 0.764], [6.486, 10.809, 0.764], [6.486, 2.162, 0.764], [2.162, 8.647, 2.293], [2.162, 12.971, 2.293], [2.162, 4.324, 2.293], [6.486, 8.647, 2.293], [6.486, 12.971, 2.293], [6.486, 4.324, 2.293], [4.324, 4.324, 3.822], [4.324, 8.647, 3.822], [4.324, 0.0, 3.822], [8.647, 4.324, 3.822], [8.647, 8.647, 3.822], [8.647, 0.0, 3.822], [4.324, 6.486, 5.35], [4.324, 10.809, 5.35], [4.324, 2.162, 5.35], [8.647, 6.486, 5.35], [8.647, 10.809, 5.35], [8.647, 2.162, 5.35], [6.487, 2.166, 6.866], [6.488, 6.477, 6.862], [6.486, 10.803, 6.866], [2.161, 2.181, 6.876], [2.161, 6.468, 6.872], [2.16, 10.811, 6.868], [2.141, 12.981, 8.402], [6.453, 12.97, 8.398], [6.467, 8.636, 8.392], [6.523, 4.323, 8.406], [2.164, 8.639, 8.39], [2.174, 4.326, 8.447], [4.292, 12.972, 9.941], [8.625, 13.012, 9.908], [4.367, 4.346, 9.938], [8.645, 8.638, 9.888], [4.309, 8.607, 9.936], [0.005, 4.328, 9.976], [8.298, 10.811, 11.344], [4.474, 2.166, 11.445], [0.026, 2.159, 11.497], [4.026, 10.786, 11.42], [4.651, 6.479, 11.452], [0.194, 6.525, 11.474], [2.332, 2.158, 13.37], [1.561, 10.644, 13.402], [6.619, 1.954, 13.678], [5.959, 10.72, 13.545], [7.147, 6.763, 13.815], [2.537, 6.385, 13.355], [7.395, 4.309, 14.977], [5.091, 8.318, 14.822], [7.763, 12.433, 14.764], [1.903, 8.414, 15.016], [4.411, 2.799, 15.321], [2.051, 12.923, 14.902], [1.74, 4.333, 14.919], [7.882, 9.287, 14.969], [4.933, 0.089, 14.922], [0.192, 1.924, 15.592], [3.603, 10.611, 15.311], [4.829, 5.499, 14.966], [0.239, 6.447, 16.224], [2.62, 1.611, 17.154], [3.642, 7.194, 16.919], [5.875, 10.669, 16.898], [6.606, 2.79, 17.302], [0.858, 11.05, 16.636], [6.591, 7.979, 17.412], [0.677, 3.784, 17.624], [3.461, 11.933, 17.851], [1.427, 8.586, 17.889], [4.273, 4.497, 17.569], [7.309, 12.999, 17.553], [4.059, 9.363, 18.857], [7.299, 5.531, 18.437], [1.128, 0.0, 18.965], [2.0, 5.954, 18.918], [4.858, 1.241, 18.93], [7.921, 10.192, 18.771], [4.915, 6.664, 19.489], [7.58, 1.704, 19.834], [1.708, 10.376, 20.272], [5.702, 11.618, 19.856], [8.781, 7.671, 20.264], [2.721, 3.144, 19.534], [2.86, 7.815, 21.085], [5.628, 3.857, 20.002], [8.191, 12.111, 21.201], [6.365, 8.996, 20.734], [0.297, 4.294, 20.545], [3.368, -0.147, 20.933], [8.578, 9.574, 22.56], [3.212, 5.162, 21.725], [5.917, 0.073, 22.398], [4.009, 10.233, 21.975], [6.886, 5.996, 21.517], [1.165, 1.57, 21.515]]}, "structure_relaxed_in_r2scan": {"lattice_angstrom": [[8.647, 0.0, 0.0], [0.0, 12.971, 0.0], [3.389, 6.067, 38.033]], "species": ["Au", "Au", "Au", "Au", "Au", "Au", "Au", "Au", "Au", "Au", "Au", "Au", "Au", "Au", "Au", "In", "In", "In", "In", "In", "In", "In", "Au", "Au", "Te", "Te", "Te", "Te", "Te", "Te", "Zn", "Zn", "Zn", "Zn", "Zn", "Zn", "Te", "Te", "Te", "Te", "Te", "Te", "Zn", "Zn", "Zn", "Zn", "Zn", "Zn", "Te", "Te", "Te", "Te", "Te", "Te", "Zn", "Zn", "Zn", "Zn", "Zn", "Zn", "Te", "Te", "Te", "Te", "Te", "Te", "Zn", "Zn", "Zn", "Zn", "Zn", "Zn", "Te", "Te", "Te", "Te", "Te", "Te", "Zn", "Zn", "Zn", "Zn", "Zn", "Zn", "Te", "Te", "Te", "Te", "Te", "Te", "Zn", "Zn", "Zn", "Zn", "Zn", "Zn", "Te", "Te", "Te", "Te", "Te", "Te", "Zn", "Zn", "Zn", "Zn", "Zn", "Zn", "Te", "Te", "Te", "Te", "Te", "Te", "In", "In", "In", "In", "In", "In", "Au", "Au", "Au", "Au", "Au", "Au", "Au", "Au", "Au", "Au", "Au", "Au", "Au", "Au", "Au", "Au", "Au", "Au", "In", "In", "In", "In", "In", "In", "Au", "Au", "Au", "Au", "Au", "Au", "Au", "Au", "Au", "Au", "Au", "Au", "Au", "Au", "Au", "Au", "Au", "Au", "In", "In", "In", "In", "In", "In"], "cartesian_positions_angstrom": [[0.615, 9.378, -16.285], [6.062, 0.734, -15.123], [3.563, 9.982, -15.737], [6.898, 5.639, -14.99], [1.85, 1.694, -15.151], [2.56, 4.414, -14.034], [6.27, 10.922, -14.8], [1.901, 11.972, -14.369], [0.477, 6.364, -13.472], [1.792, 9.009, -13.729], [4.096, 2.138, -13.374], [4.575, 6.242, -13.448], [8.424, 0.826, -13.428], [7.588, 8.631, -13.938], [8.39, 3.634, -13.345], [4.649, 9.025, -13.267], [4.38, 12.421, -13.104], [8.39, 11.1, -12.679], [6.83, 6.496, -11.975], [1.801, 2.166, -11.963], [6.425, 2.171, -12.009], [2.501, 6.476, -11.738], [2.521, 10.79, -11.699], [5.794, 10.765, -11.476], [2.143, 4.269, -9.896], [2.121, 12.962, -9.985], [6.482, 4.34, -9.986], [6.506, 8.604, -9.925], [6.431, 0.042, -9.94], [2.232, 8.696, -9.917], [8.614, 4.333, -8.395], [-0.02, 12.959, -8.447], [4.274, 0.049, -8.432], [8.681, 8.661, -8.422], [4.339, 4.317, -8.412], [4.366, 8.635, -8.368], [4.324, 2.174, -6.868], [4.321, 6.469, -6.869], [4.327, 10.836, -6.892], [-0.006, 2.152, -6.89], [-0.002, 6.498, -6.882], [8.647, 10.817, -6.888], [6.486, 10.809, -5.35], [6.486, 2.162, -5.35], [6.486, 6.486, -5.35], [2.162, 10.809, -5.35], [2.162, 2.162, -5.35], [2.162, 6.486, -5.35], [6.486, 12.971, -3.822], [6.486, 4.324, -3.822], [6.486, 8.647, -3.822], [2.162, 12.971, -3.822], [2.162, 4.324, -3.822], [2.162, 8.647, -3.822], [0.0, 8.647, -2.293], [0.0, 0.0, -2.293], [0.0, 4.324, -2.293], [4.324, 8.647, -2.293], [4.324, 0.0, -2.293], [4.324, 4.324, -2.293], [0.0, 10.809, -0.764], [0.0, 2.162, -0.764], [0.0, 6.486, -0.764], [4.324, 10.809, -0.764], [4.324, 2.162, -0.764], [4.324, 6.486, -0.764], [2.162, 6.486, 0.764], [2.162, 10.809, 0.764], [2.162, 2.162, 0.764], [6.486, 6.486, 0.764], [6.486, 10.809, 0.764], [6.486, 2.162, 0.764], [2.162, 8.647, 2.293], [2.162, 12.971, 2.293], [2.162, 4.324, 2.293], [6.486, 8.647, 2.293], [6.486, 12.971, 2.293], [6.486, 4.324, 2.293], [4.324, 4.324, 3.822], [4.324, 8.647, 3.822], [4.324, 0.0, 3.822], [8.647, 4.324, 3.822], [8.647, 8.647, 3.822], [8.647, 0.0, 3.822], [4.324, 6.486, 5.35], [4.324, 10.809, 5.35], [4.324, 2.162, 5.35], [8.647, 6.486, 5.35], [8.647, 10.809, 5.35], [8.647, 2.162, 5.35], [6.487, 2.164, 6.871], [6.488, 6.474, 6.867], [6.488, 10.813, 6.872], [2.162, 2.174, 6.888], [2.161, 6.472, 6.883], [2.165, 10.815, 6.882], [2.161, 12.979, 8.419], [6.496, 12.978, 8.395], [6.487, 8.639, 8.372], [6.518, 4.32, 8.396], [2.171, 8.644, 8.399], [2.171, 4.325, 8.438], [4.337, 13.009, 9.924], [8.65, 12.986, 9.955], [4.36, 4.355, 9.932], [8.646, 8.656, 9.903], [4.335, 8.598, 9.918], [-0.003, 4.298, 9.978], [8.354, 10.791, 11.422], [4.5, 2.187, 11.463], [0.037, 2.152, 11.522], [4.224, 10.801, 11.409], [4.64, 6.489, 11.461], [0.163, 6.509, 11.449], [2.362, 2.144, 13.394], [1.891, 10.637, 13.188], [6.598, 2.001, 13.703], [6.026, 10.718, 13.71], [7.075, 6.648, 13.759], [2.497, 6.455, 13.351], [7.393, 4.279, 15.055], [4.976, 8.306, 14.83], [7.708, 12.591, 14.777], [1.862, 8.535, 14.943], [4.409, 2.79, 15.438], [1.949, 12.856, 14.818], [1.699, 4.357, 14.829], [7.771, 9.005, 15.052], [4.864, 0.115, 14.885], [0.261, 1.958, 15.661], [3.582, 10.654, 15.431], [4.835, 5.473, 15.012], [0.28, 6.511, 16.225], [2.646, 1.46, 17.161], [3.496, 7.118, 16.873], [5.887, 10.719, 16.973], [6.62, 2.725, 17.407], [0.722, 11.008, 16.543], [6.4, 7.982, 17.443], [0.678, 3.894, 17.56], [3.5, 11.895, 17.972], [1.434, 8.628, 17.889], [4.256, 4.534, 17.594], [7.376, 13.007, 17.587], [4.006, 9.309, 18.869], [7.227, 5.536, 18.302], [1.154, -0.074, 18.995], [1.988, 5.969, 19.018], [4.855, 1.243, 19.023], [7.937, 10.121, 18.759], [4.907, 6.653, 19.53], [7.598, 1.661, 19.9], [1.684, 10.365, 20.348], [5.796, 11.657, 19.826], [8.819, 7.8, 20.33], [2.608, 3.127, 19.418], [2.892, 7.799, 21.146], [5.613, 3.895, 19.94], [8.168, 12.176, 21.29], [6.305, 9.036, 20.706], [0.194, 4.256, 20.465], [3.407, -0.206, 21.015], [8.476, 9.656, 22.552], [3.154, 5.161, 21.756], [5.871, 0.169, 22.38], [4.004, 10.223, 21.96], [6.935, 6.045, 21.47], [1.214, 1.562, 21.514]]}}, {"contact_face": "(011)", "contact_strains_percent": [6.6, -6.5], "area_angstrom2": 74.8, "formula": "Au36In16Te32Zn28", "electron_barrier_eV": 1.31, "hole_barrier_eV": 0.64, "interface_energy_J_per_m2": 0.41, "rough_electron_barriers_at_the_semiconductors_upper_and_lower_faces_from_the_field_in_its_middle_eV": [1.41, 1.22], "k_mesh": [4, 4, 1], "largest_force_eV_per_angstrom": 0.077, "relaxation_settled": true, "thickest_mixed_layer_angstrom": 0.0, "contact_atoms": 52, "contact_atoms_over_3.6_angstrom_from_the_semiconductors": 44, "structure_from_the_learned_potential": {"lattice_angstrom": [[-8.647, 0.0, 0.0], [-4.324, -8.647, 0.0], [4.486, 2.725, 38.008]], "species": ["Au", "Au", "Au", "Au", "Au", "Au", "Au", "In", "In", "In", "In", "Au", "Te", "Te", "Te", "Te", "Zn", "Zn", "Zn", "Zn", "Te", "Te", "Te", "Te", "Zn", "Zn", "Zn", "Zn", "Te", "Te", "Te", "Te", "Zn", "Zn", "Zn", "Zn", "Te", "Te", "Te", "Te", "Zn", "Zn", "Zn", "Zn", "Te", "Te", "Te", "Te", "Zn", "Zn", "Zn", "Zn", "Te", "Te", "Te", "Te", "Zn", "Zn", "Zn", "Zn", "Te", "Te", "Te", "Te", "Zn", "Zn", "Zn", "Zn", "Te", "Te", "Te", "Te", "In", "In", "In", "In", "Au", "Au", "Au", "Au", "Au", "Au", "Au", "Au", "Au", "Au", "Au", "Au", "In", "In", "In", "In", "Au", "Au", "Au", "Au", "Au", "Au", "Au", "Au", "Au", "Au", "Au", "Au", "In", "In", "In", "In", "Au", "Au", "Au", "Au"], "cartesian_positions_angstrom": [[-9.717, -4.908, -13.65], [-6.533, -4.729, -13.677], [-6.019, -8.67, -13.765], [-7.508, 0.18, -13.34], [-4.575, -0.249, -13.126], [-4.267, -2.994, -13.516], [-8.54, -2.375, -13.498], [-3.845, -5.75, -13.31], [-7.523, -6.583, -11.913], [-2.174, -2.197, -11.947], [-6.358, -2.144, -11.858], [-10.345, -6.673, -11.654], [-10.761, -4.402, -9.996], [-6.514, -8.642, -9.952], [-6.516, -4.369, -9.968], [-10.786, -8.657, -9.826], [-4.308, -4.351, -8.484], [-8.646, -4.274, -8.412], [-4.362, -8.617, -8.399], [-4.284, -0.035, -8.338], [-4.326, -6.466, -6.89], [-8.643, -6.465, -6.894], [-8.655, -2.134, -6.88], [-4.318, -2.217, -6.883], [-6.486, -2.162, -5.35], [-2.162, -2.162, -5.35], [-6.486, -6.486, -5.35], [-10.809, -6.486, -5.35], [-6.486, 0.0, -3.822], [-2.162, 0.0, -3.822], [-6.486, -4.324, -3.822], [-10.809, -4.324, -3.822], [-4.324, -4.324, -2.293], [-8.647, -4.324, -2.293], [0.0, 0.0, -2.293], [-4.324, 0.0, -2.293], [-4.324, -2.162, -0.764], [-8.647, -2.162, -0.764], [-4.324, -6.486, -0.764], [-8.647, -6.486, -0.764], [-10.809, -6.486, 0.764], [-6.486, -6.486, 0.764], [-6.486, -2.162, 0.764], [-2.162, -2.162, 0.764], [-10.809, -4.324, 2.293], [-6.486, -4.324, 2.293], [-6.486, 0.0, 2.293], [-2.162, 0.0, 2.293], [-8.647, -8.647, 3.822], [-4.324, -8.647, 3.822], [-4.324, -4.324, 3.822], [-8.647, -4.324, 3.822], [-8.647, -6.486, 5.35], [-4.324, -6.486, 5.35], [-4.324, -2.162, 5.35], [-8.647, -2.162, 5.35], [-2.16, -2.167, 6.87], [-6.483, -2.164, 6.874], [-10.812, -6.491, 6.874], [-6.486, -6.486, 6.871], [-2.188, -0.004, 8.398], [-10.808, -4.326, 8.406], [-6.483, -4.326, 8.407], [-10.818, -8.652, 8.413], [-0.034, -0.001, 9.921], [-8.651, -4.364, 9.945], [-4.322, -4.289, 9.949], [-8.662, -8.637, 9.97], [-3.917, -6.493, 11.381], [-9.002, -2.176, 11.414], [-4.728, -2.154, 11.462], [-8.201, -6.488, 11.444], [-10.097, -6.679, 13.519], [-2.775, -2.423, 13.496], [-7.284, -2.258, 13.698], [-5.464, -6.52, 13.738], [-1.014, -0.547, 14.577], [-7.459, -4.886, 14.609], [-5.423, -0.535, 14.722], [-3.178, -4.862, 14.685], [-5.236, -3.205, 15.543], [-7.554, -7.567, 15.379], [-11.905, -7.577, 15.564], [-9.453, -3.179, 15.514], [-9.546, -5.867, 16.442], [-3.099, -1.524, 16.413], [-7.209, -1.466, 16.865], [-5.055, -5.763, 16.782], [-7.254, -4.205, 17.511], [-0.891, 0.098, 17.505], [-8.921, -8.212, 17.974], [-2.579, -3.953, 17.752], [-4.829, -2.34, 18.549], [-11.363, -6.861, 18.419], [-9.041, -2.325, 18.838], [-6.739, -6.641, 18.968], [-2.542, -0.694, 19.881], [-9.066, -5.16, 19.491], [-6.707, -0.671, 19.77], [-4.466, -4.932, 19.636], [-6.683, -3.443, 20.542], [-4.5, -7.647, 20.587], [-8.454, -7.373, 21.185], [-2.168, -3.334, 20.804], [-4.493, -1.934, 21.589], [-10.992, -6.155, 21.459], [-5.804, -5.592, 22.224], [-8.619, -1.641, 21.798], [-1.951, 0.28, 22.658], [-8.544, -4.555, 22.335], [-6.222, -0.02, 22.68], [-3.51, -4.165, 23.147]]}, "structure_relaxed_in_r2scan": {"lattice_angstrom": [[-8.647, 0.0, 0.0], [-4.324, -8.647, 0.0], [4.504, 2.734, 37.986]], "species": ["Au", "Au", "Au", "Au", "Au", "Au", "Au", "In", "In", "In", "In", "Au", "Te", "Te", "Te", "Te", "Zn", "Zn", "Zn", "Zn", "Te", "Te", "Te", "Te", "Zn", "Zn", "Zn", "Zn", "Te", "Te", "Te", "Te", "Zn", "Zn", "Zn", "Zn", "Te", "Te", "Te", "Te", "Zn", "Zn", "Zn", "Zn", "Te", "Te", "Te", "Te", "Zn", "Zn", "Zn", "Zn", "Te", "Te", "Te", "Te", "Zn", "Zn", "Zn", "Zn", "Te", "Te", "Te", "Te", "Zn", "Zn", "Zn", "Zn", "Te", "Te", "Te", "Te", "In", "In", "In", "In", "Au", "Au", "Au", "Au", "Au", "Au", "Au", "Au", "Au", "Au", "Au", "Au", "In", "In", "In", "In", "Au", "Au", "Au", "Au", "Au", "Au", "Au", "Au", "Au", "Au", "Au", "Au", "In", "In", "In", "In", "Au", "Au", "Au", "Au"], "cartesian_positions_angstrom": [[-9.749, -4.933, -13.706], [-6.569, -4.74, -13.683], [-6.004, -8.652, -13.773], [-7.535, 0.175, -13.312], [-4.607, -0.268, -13.174], [-4.29, -2.989, -13.53], [-8.577, -2.384, -13.484], [-3.886, -5.76, -13.28], [-7.5, -6.627, -11.94], [-2.213, -2.175, -11.936], [-6.387, -2.148, -11.845], [-10.344, -6.678, -11.672], [-10.745, -4.384, -10.01], [-6.498, -8.644, -9.95], [-6.494, -4.387, -9.972], [-10.782, -8.66, -9.837], [-4.29, -4.341, -8.484], [-8.627, -4.266, -8.418], [-4.345, -8.612, -8.391], [-4.28, -0.026, -8.342], [-4.324, -6.458, -6.882], [-8.641, -6.46, -6.887], [-8.653, -2.133, -6.873], [-4.315, -2.206, -6.879], [-6.486, -2.162, -5.35], [-2.162, -2.162, -5.35], [-6.486, -6.486, -5.35], [-10.809, -6.486, -5.35], [-6.486, 0.0, -3.822], [-2.162, 0.0, -3.822], [-6.486, -4.324, -3.822], [-10.809, -4.324, -3.822], [-4.324, -4.324, -2.293], [-8.647, -4.324, -2.293], [0.0, 0.0, -2.293], [-4.324, 0.0, -2.293], [-4.324, -2.162, -0.764], [-8.647, -2.162, -0.764], [-4.324, -6.486, -0.764], [-8.647, -6.486, -0.764], [-10.809, -6.486, 0.764], [-6.486, -6.486, 0.764], [-6.486, -2.162, 0.764], [-2.162, -2.162, 0.764], [-10.809, -4.324, 2.293], [-6.486, -4.324, 2.293], [-6.486, 0.0, 2.293], [-2.162, 0.0, 2.293], [-8.647, -8.647, 3.822], [-4.324, -8.647, 3.822], [-4.324, -4.324, 3.822], [-8.647, -4.324, 3.822], [-8.647, -6.486, 5.35], [-4.324, -6.486, 5.35], [-4.324, -2.162, 5.35], [-8.647, -2.162, 5.35], [-2.159, -2.172, 6.874], [-6.484, -2.166, 6.881], [-10.815, -6.493, 6.885], [-6.487, -6.489, 6.878], [-2.205, -0.012, 8.392], [-10.819, -4.325, 8.409], [-6.477, -4.329, 8.403], [-10.83, -8.657, 8.412], [-0.056, 0.004, 9.914], [-8.649, -4.397, 9.928], [-4.33, -4.286, 9.973], [-8.674, -8.649, 9.973], [-3.961, -6.508, 11.408], [-8.962, -2.2, 11.404], [-4.721, -2.143, 11.505], [-8.216, -6.503, 11.448], [-10.148, -6.629, 13.5], [-2.654, -2.503, 13.416], [-7.348, -2.239, 13.772], [-5.493, -6.471, 13.797], [-1.094, -0.529, 14.58], [-7.508, -4.862, 14.656], [-5.504, -0.486, 14.726], [-3.201, -4.834, 14.707], [-5.264, -3.179, 15.545], [-7.612, -7.556, 15.401], [-11.98, -7.563, 15.569], [-9.467, -3.122, 15.611], [-9.561, -5.834, 16.463], [-3.139, -1.507, 16.418], [-7.168, -1.415, 16.954], [-5.014, -5.721, 16.852], [-7.225, -4.192, 17.54], [-0.916, 0.09, 17.509], [-8.922, -8.21, 17.991], [-2.558, -3.939, 17.803], [-4.779, -2.38, 18.552], [-11.355, -6.9, 18.37], [-9.03, -2.34, 18.839], [-6.741, -6.651, 18.95], [-2.498, -0.679, 19.879], [-9.04, -5.153, 19.477], [-6.667, -0.71, 19.764], [-4.43, -4.981, 19.651], [-6.628, -3.453, 20.533], [-4.448, -7.674, 20.571], [-8.441, -7.367, 21.165], [-2.134, -3.314, 20.827], [-4.437, -1.898, 21.552], [-10.955, -6.152, 21.418], [-5.814, -5.597, 22.208], [-8.558, -1.682, 21.793], [-1.935, 0.272, 22.609], [-8.505, -4.546, 22.298], [-6.218, -0.025, 22.621], [-3.5, -4.186, 23.115]]}}, {"contact_face": "(001)", "contact_strains_percent": [4.3, -5.7], "area_angstrom2": 112.2, "formula": "Au52In24Te54Zn48", "electron_barrier_eV": 1.19, "hole_barrier_eV": 0.77, "interface_energy_J_per_m2": 0.43, "rough_electron_barriers_at_the_semiconductors_upper_and_lower_faces_from_the_field_in_its_middle_eV": [1.25, 1.12], "k_mesh": [4, 2, 1], "largest_force_eV_per_angstrom": 0.055, "relaxation_settled": true, "thickest_mixed_layer_angstrom": 0.0, "contact_atoms": 76, "contact_atoms_over_3.6_angstrom_from_the_semiconductors": 62, "structure_from_the_learned_potential": {"lattice_angstrom": [[4.324, 8.647, 0.0], [-8.647, 8.647, 0.0], [2.793, -5.369, 40.658]], "species": ["Au", "Au", "Au", "Au", "Au", "Au", "Au", "Au", "In", "In", "In", "Au", "Au", "Au", "In", "Au", "In", "In", "In", "In", "Au", "Au", "Au", "In", "Te", "Te", "Te", "Te", "Te", "Te", "Zn", "Zn", "Zn", "Zn", "Zn", "Zn", "Te", "Te", "Te", "Te", "Te", "Te", "Zn", "Zn", "Zn", "Zn", "Zn", "Zn", "Te", "Te", "Te", "Te", "Te", "Te", "Zn", "Zn", "Zn", "Zn", "Zn", "Zn", "Te", "Te", "Te", "Te", "Te", "Te", "Zn", "Zn", "Zn", "Zn", "Zn", "Zn", "Te", "Te", "Te", "Te", "Te", "Te", "Zn", "Zn", "Zn", "Zn", "Zn", "Zn", "Te", "Te", "Te", "Te", "Te", "Te", "Zn", "Zn", "Zn", "Zn", "Zn", "Zn", "Te", "Te", "Te", "Te", "Te", "Te", "Zn", "Zn", "Zn", "Zn", "Zn", "Zn", "Te", "Te", "Te", "Te", "Te", "Te", "Zn", "Zn", "Zn", "Zn", "Zn", "Zn", "Te", "Te", "Te", "Te", "Te", "Te", "Au", "In", "In", "Au", "Au", "Au", "Au", "Au", "In", "In", "In", "In", "In", "Au", "Au", "Au", "Au", "Au", "Au", "Au", "Au", "Au", "Au", "Au", "Au", "Au", "Au", "Au", "Au", "Au", "Au", "Au", "In", "In", "In", "In", "In", "In", "In", "In", "Au", "Au", "Au", "Au", "Au", "Au", "Au", "Au", "Au", "Au", "Au", "Au"], "cartesian_positions_angstrom": [[2.576, 9.679, -18.253], [-7.714, 8.589, -17.967], [-2.16, 6.311, -18.002], [0.606, 5.358, -17.583], [-0.196, 10.593, -17.877], [-4.881, 7.443, -17.943], [-2.726, 11.771, -17.419], [-5.421, 13.034, -17.368], [-4.629, 4.736, -17.129], [-2.64, 9.01, -17.112], [0.824, 2.6, -16.934], [-1.93, 3.532, -16.993], [-2.833, 14.572, -16.941], [-5.179, 10.302, -16.742], [2.879, 7.109, -16.717], [-0.014, 7.95, -16.716], [-0.868, 5.354, -15.276], [1.547, 9.977, -15.533], [-6.525, 8.183, -15.417], [-3.983, 12.888, -15.022], [-3.378, 4.218, -14.669], [-3.932, 8.672, -14.615], [3.75, 8.684, -14.628], [-1.21, 8.685, -14.324], [-0.017, 2.337, -13.185], [-4.233, 6.372, -13.113], [-4.306, 15.09, -13.031], [-4.3, 10.9, -12.972], [-0.025, 6.502, -12.812], [-0.038, 10.929, -12.894], [-6.597, 10.842, -11.582], [-6.428, 6.456, -11.546], [-2.041, 2.152, -11.516], [2.293, 6.444, -11.398], [-2.251, 6.439, -11.365], [-2.239, 10.92, -11.344], [-6.461, 8.659, -10.045], [2.189, 8.648, -9.966], [-2.169, 8.673, -9.94], [2.144, 4.284, -9.925], [-2.176, 4.268, -9.896], [-2.152, 13.053, -9.864], [-8.598, 8.644, -8.446], [-4.348, 8.665, -8.423], [0.013, 8.646, -8.417], [-4.347, 12.984, -8.379], [-0.006, 4.319, -8.381], [-4.312, 4.324, -8.349], [0.007, 2.143, -6.889], [0.001, 6.49, -6.885], [-0.001, 10.793, -6.874], [-4.324, 6.51, -6.88], [-4.328, 10.812, -6.882], [-4.323, 15.153, -6.884], [-6.486, 6.486, -5.35], [-6.486, 10.809, -5.35], [2.162, 6.486, -5.35], [-2.162, 2.162, -5.35], [-2.162, 6.486, -5.35], [-2.162, 10.809, -5.35], [-6.486, 8.647, -3.822], [-6.486, 12.971, -3.822], [2.162, 8.647, -3.822], [-2.162, 4.324, -3.822], [-2.162, 8.647, -3.822], [-2.162, 12.971, -3.822], [-4.324, 4.324, -2.293], [-4.324, 8.647, -2.293], [-4.324, 12.971, -2.293], [4.324, 8.647, -2.293], [0.0, 4.324, -2.293], [0.0, 8.647, -2.293], [-4.324, 6.486, -0.764], [-4.324, 10.809, -0.764], [-4.324, 15.133, -0.764], [0.0, 2.162, -0.764], [0.0, 6.486, -0.764], [0.0, 10.809, -0.764], [-2.162, 2.162, 0.764], [-2.162, 6.486, 0.764], [-2.162, 10.809, 0.764], [-6.486, 6.486, 0.764], [-6.486, 10.809, 0.764], [2.162, 6.486, 0.764], [-2.162, 4.324, 2.293], [-2.162, 8.647, 2.293], [-2.162, 12.971, 2.293], [-6.486, 8.647, 2.293], [-6.486, 12.971, 2.293], [2.162, 8.647, 2.293], [4.324, 8.647, 3.822], [0.0, 4.324, 3.822], [0.0, 8.647, 3.822], [0.0, 12.971, 3.822], [-4.324, 8.647, 3.822], [-4.324, 12.971, 3.822], [0.0, 2.162, 5.35], [0.0, 6.486, 5.35], [0.0, 10.809, 5.35], [-4.324, 6.486, 5.35], [-4.324, 10.809, 5.35], [-4.324, 15.133, 5.35], [-6.487, 6.468, 6.864], [-6.485, 10.818, 6.872], [2.164, 6.476, 6.871], [2.165, 10.817, 6.866], [-2.167, 6.5, 6.882], [-2.163, 10.797, 6.882], [-6.496, 8.634, 8.38], [2.201, 8.649, 8.379], [-2.167, 4.327, 8.406], [-2.166, 12.967, 8.415], [2.154, 4.322, 8.418], [-2.192, 8.649, 8.44], [0.04, 8.622, 9.875], [-4.326, 4.34, 9.93], [-4.318, 12.971, 9.94], [-4.4, 8.66, 9.958], [-8.622, 8.653, 9.934], [-0.025, 4.301, 9.951], [-0.062, 10.773, 11.4], [-4.111, 6.5, 11.475], [-4.291, 15.129, 11.468], [-0.013, 2.148, 11.459], [-4.568, 10.834, 11.506], [0.173, 6.499, 11.432], [2.09, 10.938, 13.046], [-2.329, 10.234, 13.154], [-2.011, 14.784, 13.201], [-1.841, 7.124, 13.079], [2.272, 6.532, 13.268], [-6.677, 11.374, 13.407], [-2.23, 12.546, 14.758], [-3.396, 8.21, 14.959], [-6.151, 9.004, 14.709], [-5.024, 13.209, 14.792], [0.296, 7.703, 14.878], [0.77, 12.005, 15.074], [-0.388, 2.307, 14.967], [0.791, 4.773, 15.138], [-1.863, 5.675, 15.554], [3.084, 8.078, 15.413], [-4.661, 5.845, 15.672], [-3.103, 15.332, 15.705], [-1.143, 9.947, 15.614], [-4.106, 10.739, 15.899], [2.739, 5.324, 17.422], [0.671, 0.778, 17.014], [-0.554, 11.982, 17.555], [-2.438, 7.599, 17.752], [-3.277, 12.929, 17.545], [-5.137, 8.42, 17.395], [2.277, 10.718, 17.43], [0.143, 6.368, 17.547], [-5.86, 11.145, 18.057], [-3.407, 15.617, 18.493], [-0.067, 9.176, 18.059], [-2.343, 4.78, 18.251], [0.269, 3.59, 18.149], [2.51, 7.989, 18.306], [-2.934, 10.21, 18.569], [-4.993, 5.939, 18.602], [-4.721, 13.303, 19.968], [-6.634, 9.14, 19.955], [0.879, 11.313, 20.055], [-1.29, 6.962, 20.301], [1.324, 5.9, 20.245], [-0.762, 1.404, 20.082], [-1.801, 12.351, 20.095], [-3.973, 8.047, 20.442], [-4.401, 10.714, 21.176], [-2.024, 15.215, 21.122], [1.007, 8.649, 20.866], [-1.03, 4.196, 20.918], [1.599, 3.114, 20.89], [3.803, 7.343, 21.018], [-1.685, 9.621, 21.248], [-3.599, 5.337, 21.151]]}, "structure_relaxed_in_r2scan": {"lattice_angstrom": [[4.324, 8.647, 0.0], [-8.647, 8.647, 0.0], [2.813, -5.266, 40.578]], "species": ["Au", "Au", "Au", "Au", "Au", "Au", "Au", "Au", "In", "In", "In", "Au", "Au", "Au", "In", "Au", "In", "In", "In", "In", "Au", "Au", "Au", "In", "Te", "Te", "Te", "Te", "Te", "Te", "Zn", "Zn", "Zn", "Zn", "Zn", "Zn", "Te", "Te", "Te", "Te", "Te", "Te", "Zn", "Zn", "Zn", "Zn", "Zn", "Zn", "Te", "Te", "Te", "Te", "Te", "Te", "Zn", "Zn", "Zn", "Zn", "Zn", "Zn", "Te", "Te", "Te", "Te", "Te", "Te", "Zn", "Zn", "Zn", "Zn", "Zn", "Zn", "Te", "Te", "Te", "Te", "Te", "Te", "Zn", "Zn", "Zn", "Zn", "Zn", "Zn", "Te", "Te", "Te", "Te", "Te", "Te", "Zn", "Zn", "Zn", "Zn", "Zn", "Zn", "Te", "Te", "Te", "Te", "Te", "Te", "Zn", "Zn", "Zn", "Zn", "Zn", "Zn", "Te", "Te", "Te", "Te", "Te", "Te", "Zn", "Zn", "Zn", "Zn", "Zn", "Zn", "Te", "Te", "Te", "Te", "Te", "Te", "Au", "In", "In", "Au", "Au", "Au", "Au", "Au", "In", "In", "In", "In", "In", "Au", "Au", "Au", "Au", "Au", "Au", "Au", "Au", "Au", "Au", "Au", "Au", "Au", "Au", "Au", "Au", "Au", "Au", "Au", "In", "In", "In", "In", "In", "In", "In", "In", "Au", "Au", "Au", "Au", "Au", "Au", "Au", "Au", "Au", "Au", "Au", "Au"], "cartesian_positions_angstrom": [[2.421, 9.694, -18.334], [-7.931, 8.606, -17.802], [-2.168, 6.194, -18.028], [0.698, 5.326, -17.544], [-0.247, 10.546, -17.683], [-4.892, 7.407, -18.005], [-2.704, 11.752, -17.277], [-5.348, 13.001, -17.286], [-4.613, 4.722, -17.148], [-2.687, 8.958, -17.154], [0.82, 2.607, -16.852], [-1.976, 3.451, -16.908], [-2.808, 14.577, -16.974], [-5.172, 10.246, -16.798], [2.815, 7.095, -16.721], [-0.082, 7.881, -16.736], [-0.948, 5.45, -15.379], [1.565, 9.854, -15.513], [-6.441, 8.139, -15.468], [-3.864, 12.942, -14.964], [-3.335, 4.286, -14.615], [-3.912, 8.721, -14.623], [3.82, 8.65, -14.648], [-1.206, 8.742, -14.32], [0.028, 2.315, -13.207], [-4.257, 6.417, -13.107], [-4.322, 15.102, -13.02], [-4.287, 10.919, -12.96], [-0.04, 6.487, -12.861], [-0.026, 10.946, -12.896], [-6.595, 10.819, -11.573], [-6.432, 6.466, -11.543], [-2.012, 2.124, -11.552], [2.259, 6.448, -11.397], [-2.242, 6.437, -11.394], [-2.226, 10.921, -11.341], [-6.454, 8.656, -10.025], [2.187, 8.649, -9.96], [-2.167, 8.664, -9.942], [2.139, 4.281, -9.93], [-2.174, 4.261, -9.921], [-2.157, 13.059, -9.861], [-8.604, 8.644, -8.45], [-4.335, 8.662, -8.427], [0.008, 8.649, -8.428], [-4.353, 12.987, -8.386], [-0.017, 4.323, -8.396], [-4.303, 4.321, -8.366], [0.006, 2.146, -6.888], [0.0, 6.492, -6.887], [-0.0, 10.795, -6.874], [-4.319, 6.504, -6.878], [-4.327, 10.812, -6.882], [-4.326, 15.154, -6.88], [-6.486, 6.486, -5.35], [-6.486, 10.809, -5.35], [2.162, 6.486, -5.35], [-2.162, 2.162, -5.35], [-2.162, 6.486, -5.35], [-2.162, 10.809, -5.35], [-6.486, 8.647, -3.822], [-6.486, 12.971, -3.822], [2.162, 8.647, -3.822], [-2.162, 4.324, -3.822], [-2.162, 8.647, -3.822], [-2.162, 12.971, -3.822], [-4.324, 4.324, -2.293], [-4.324, 8.647, -2.293], [-4.324, 12.971, -2.293], [4.324, 8.647, -2.293], [0.0, 4.324, -2.293], [0.0, 8.647, -2.293], [-4.324, 6.486, -0.764], [-4.324, 10.809, -0.764], [-4.324, 15.133, -0.764], [0.0, 2.162, -0.764], [0.0, 6.486, -0.764], [0.0, 10.809, -0.764], [-2.162, 2.162, 0.764], [-2.162, 6.486, 0.764], [-2.162, 10.809, 0.764], [-6.486, 6.486, 0.764], [-6.486, 10.809, 0.764], [2.162, 6.486, 0.764], [-2.162, 4.324, 2.293], [-2.162, 8.647, 2.293], [-2.162, 12.971, 2.293], [-6.486, 8.647, 2.293], [-6.486, 12.971, 2.293], [2.162, 8.647, 2.293], [4.324, 8.647, 3.822], [0.0, 4.324, 3.822], [0.0, 8.647, 3.822], [0.0, 12.971, 3.822], [-4.324, 8.647, 3.822], [-4.324, 12.971, 3.822], [0.0, 2.162, 5.35], [0.0, 6.486, 5.35], [0.0, 10.809, 5.35], [-4.324, 6.486, 5.35], [-4.324, 10.809, 5.35], [-4.324, 15.133, 5.35], [-6.49, 6.471, 6.869], [-6.486, 10.826, 6.883], [2.163, 6.468, 6.883], [2.166, 10.82, 6.876], [-2.168, 6.502, 6.893], [-2.162, 10.79, 6.892], [-6.512, 8.638, 8.377], [2.19, 8.647, 8.38], [-2.178, 4.328, 8.411], [-2.175, 12.97, 8.407], [2.145, 4.32, 8.439], [-2.197, 8.647, 8.451], [0.044, 8.607, 9.894], [-4.345, 4.347, 9.942], [-4.315, 12.967, 9.958], [-4.422, 8.636, 9.962], [-8.641, 8.64, 9.944], [-0.047, 4.304, 9.976], [-0.106, 10.772, 11.403], [-4.126, 6.498, 11.49], [-4.262, 15.128, 11.49], [-0.041, 2.141, 11.471], [-4.575, 10.82, 11.503], [0.18, 6.495, 11.458], [2.054, 10.943, 13.011], [-2.356, 10.225, 13.188], [-1.995, 14.873, 13.256], [-1.816, 7.197, 13.083], [2.283, 6.571, 13.268], [-6.68, 11.393, 13.392], [-2.226, 12.562, 14.702], [-3.37, 8.195, 15.003], [-6.149, 9.021, 14.7], [-4.976, 13.201, 14.732], [0.361, 7.766, 14.896], [0.815, 12.022, 15.097], [-0.411, 2.307, 14.94], [0.806, 4.767, 15.075], [-1.826, 5.724, 15.514], [3.149, 8.125, 15.352], [-4.646, 5.834, 15.747], [-3.084, 15.279, 15.784], [-1.094, 9.974, 15.617], [-4.035, 10.736, 15.899], [2.719, 5.308, 17.322], [0.727, 0.725, 16.951], [-0.618, 12.076, 17.507], [-2.394, 7.494, 17.928], [-3.33, 12.905, 17.598], [-5.067, 8.408, 17.329], [2.392, 10.577, 17.445], [0.161, 6.414, 17.496], [-5.873, 11.117, 17.961], [-3.326, 15.589, 18.539], [-0.076, 9.229, 18.053], [-2.341, 4.643, 18.077], [0.308, 3.626, 18.111], [2.492, 7.894, 18.338], [-2.867, 10.186, 18.544], [-4.912, 5.978, 18.668], [-4.877, 13.286, 19.887], [-6.61, 9.189, 19.89], [0.861, 11.339, 19.989], [-1.332, 6.935, 20.513], [1.258, 5.937, 20.366], [-0.747, 1.275, 20.059], [-1.765, 12.425, 20.097], [-3.949, 8.056, 20.434], [-4.426, 10.747, 21.051], [-2.006, 15.348, 21.188], [0.912, 8.699, 20.778], [-1.05, 4.127, 20.684], [1.563, 3.132, 20.893], [3.789, 7.253, 20.983], [-1.719, 9.72, 21.235], [-3.613, 5.293, 21.199]]}}, {"contact_face": "(010)", "contact_strains_percent": [2.2, -6.3], "area_angstrom2": 93.5, "formula": "Au49In21Te40Zn35", "electron_barrier_eV": 1.28, "hole_barrier_eV": 0.68, "interface_energy_J_per_m2": 0.42, "k_mesh": [4, 4, 1], "largest_force_eV_per_angstrom": 0.053, "relaxation_settled": true, "thickest_mixed_layer_angstrom": 0.0, "contact_atoms": 70, "contact_atoms_over_3.6_angstrom_from_the_semiconductors": 58, "structure_from_the_learned_potential": {"lattice_angstrom": [[4.324, 8.647, 0.0], [-8.647, 4.324, 0.0], [-0.21, -3.415, 38.951]], "species": ["Au", "Au", "In", "Au", "Au", "In", "Au", "In", "Au", "In", "Au", "Au", "In", "Au", "Au", "Au", "Au", "Au", "Au", "In", "In", "In", "In", "Au", "Te", "Te", "Te", "Te", "Te", "Zn", "Zn", "Zn", "Zn", "Zn", "Te", "Te", "Te", "Te", "Te", "Zn", "Zn", "Zn", "Zn", "Zn", "Te", "Te", "Te", "Te", "Te", "Zn", "Zn", "Zn", "Zn", "Zn", "Te", "Te", "Te", "Te", "Te", "Zn", "Zn", "Zn", "Zn", "Zn", "Te", "Te", "Te", "Te", "Te", "Zn", "Zn", "Zn", "Zn", "Zn", "Te", "Te", "Te", "Te", "Te", "Zn", "Zn", "Zn", "Zn", "Zn", "Te", "Te", "Te", "Te", "Te", "Zn", "Zn", "Zn", "Zn", "Zn", "Te", "Te", "Te", "Te", "Te", "Au", "In", "In", "In", "In", "Au", "Au", "Au", "Au", "Au", "Au", "Au", "Au", "Au", "In", "Au", "In", "Au", "In", "Au", "Au", "In", "Au", "Au", "Au", "Au", "Au", "Au", "Au", "Au", "In", "In", "In", "In", "Au", "Au", "Au", "Au", "Au", "Au", "Au", "Au", "Au", "Au", "Au", "Au"], "cartesian_positions_angstrom": [[-4.485, 10.658, -16.108], [-0.155, 8.766, -16.189], [-3.925, 7.748, -15.939], [-0.02, 5.9, -15.995], [-6.536, 6.264, -15.752], [-1.906, 1.325, -15.733], [-2.325, 4.127, -15.672], [-5.227, 3.772, -15.21], [-2.297, 9.753, -14.598], [1.886, 4.477, -14.383], [-7.823, 3.998, -14.335], [0.29, 2.22, -13.533], [-0.413, 7.764, -13.675], [2.427, 8.621, -13.35], [0.146, 10.592, -13.321], [-0.729, 4.831, -13.423], [-3.636, 4.932, -13.206], [-3.853, 7.729, -13.163], [-4.859, 10.429, -13.217], [-5.973, 6.248, -12.15], [-1.933, 2.538, -11.937], [-2.34, 10.839, -11.972], [1.485, 6.396, -11.665], [-1.614, 6.58, -11.546], [-6.515, 8.477, -9.975], [-6.485, 4.316, -9.971], [2.154, 8.743, -9.949], [-2.151, 8.699, -9.951], [-2.143, 4.454, -9.823], [-4.35, 8.662, -8.458], [4.29, 8.632, -8.431], [0.017, 8.701, -8.406], [-4.349, 4.319, -8.388], [0.045, 4.283, -8.357], [-0.005, 10.828, -6.858], [-4.333, 6.508, -6.902], [-4.323, 10.801, -6.905], [0.003, 2.122, -6.865], [0.013, 6.502, -6.901], [2.162, 6.486, -5.35], [-2.162, 2.162, -5.35], [-2.162, 6.486, -5.35], [-2.162, 10.809, -5.35], [-6.486, 6.486, -5.35], [2.162, 8.647, -3.822], [-2.162, 4.324, -3.822], [-2.162, 8.647, -3.822], [-6.486, 4.324, -3.822], [-6.486, 8.647, -3.822], [-4.324, 8.647, -2.293], [0.0, 0.0, -2.293], [0.0, 4.324, -2.293], [0.0, 8.647, -2.293], [-4.324, 4.324, -2.293], [-4.324, 10.809, -0.764], [0.0, 2.162, -0.764], [0.0, 6.486, -0.764], [0.0, 10.809, -0.764], [-4.324, 6.486, -0.764], [-2.162, 6.486, 0.764], [-2.162, 10.809, 0.764], [-6.486, 6.486, 0.764], [2.162, 6.486, 0.764], [-2.162, 2.162, 0.764], [-2.162, 8.647, 2.293], [-6.486, 4.324, 2.293], [-6.486, 8.647, 2.293], [2.162, 8.647, 2.293], [-2.162, 4.324, 2.293], [0.0, 4.324, 3.822], [0.0, 8.647, 3.822], [-4.324, 4.324, 3.822], [-4.324, 8.647, 3.822], [-8.647, 4.324, 3.822], [0.0, 6.486, 5.35], [0.0, 10.809, 5.35], [-4.324, 6.486, 5.35], [-4.324, 10.809, 5.35], [0.0, 2.162, 5.35], [-6.48, 6.467, 6.861], [2.16, 6.478, 6.874], [-2.168, 2.162, 6.878], [-2.164, 6.477, 6.867], [-2.159, 10.822, 6.872], [-2.194, 8.648, 8.387], [-6.478, 8.618, 8.387], [2.134, 8.641, 8.411], [-2.166, 4.328, 8.421], [-6.452, 4.329, 8.419], [0.022, 4.262, 9.908], [-8.634, 4.363, 9.888], [-4.339, 8.679, 9.936], [-0.066, 8.679, 9.923], [-4.306, 4.367, 9.995], [0.092, 6.444, 11.391], [-4.426, 10.87, 11.415], [-0.115, 2.138, 11.464], [-0.028, 10.791, 11.478], [-4.156, 6.552, 11.53], [2.106, 7.113, 13.198], [-6.468, 6.758, 13.222], [-2.316, 10.691, 13.404], [-2.306, 1.331, 13.511], [-0.959, 5.7, 13.96], [-2.654, 8.02, 14.129], [-3.718, 5.392, 14.263], [-6.314, 4.533, 14.755], [3.963, 8.27, 14.87], [-4.676, 9.762, 14.901], [0.123, 8.094, 14.955], [1.401, 4.302, 14.97], [-4.555, 2.254, 15.318], [-1.857, 3.42, 15.283], [0.351, 1.979, 16.22], [-4.634, 7.359, 16.348], [2.179, 6.733, 16.626], [-2.577, 11.477, 16.904], [-2.021, 8.739, 16.745], [1.851, 9.597, 16.814], [-0.367, 5.474, 16.816], [-4.166, 4.595, 16.886], [-1.959, 3.432, 18.226], [-6.498, 5.534, 18.181], [0.07, 7.835, 18.453], [-4.387, 9.776, 18.217], [-2.561, 6.436, 18.32], [1.824, 3.997, 18.01], [-0.278, 10.698, 18.466], [3.95, 8.43, 18.286], [-0.236, 5.201, 19.76], [-4.828, 7.465, 19.869], [1.917, 9.554, 19.989], [-2.671, 11.747, 19.994], [-4.455, 4.584, 19.863], [0.115, 2.275, 19.888], [-2.206, 8.962, 19.986], [2.247, 6.622, 19.9], [-2.49, 6.395, 21.215], [1.78, 4.09, 21.536], [-0.308, 10.644, 21.476], [3.949, 8.438, 21.746], [-2.176, 3.497, 21.209], [-6.532, 5.453, 21.696], [0.059, 7.8, 21.473], [-4.323, 9.881, 21.666]]}, "structure_relaxed_in_r2scan": {"lattice_angstrom": [[4.324, 8.647, 0.0], [-8.647, 4.324, 0.0], [-0.185, -3.511, 38.892]], "species": ["Au", "Au", "In", "Au", "Au", "In", "Au", "In", "Au", "In", "Au", "Au", "In", "Au", "Au", "Au", "Au", "Au", "Au", "In", "In", "In", "In", "Au", "Te", "Te", "Te", "Te", "Te", "Zn", "Zn", "Zn", "Zn", "Zn", "Te", "Te", "Te", "Te", "Te", "Zn", "Zn", "Zn", "Zn", "Zn", "Te", "Te", "Te", "Te", "Te", "Zn", "Zn", "Zn", "Zn", "Zn", "Te", "Te", "Te", "Te", "Te", "Zn", "Zn", "Zn", "Zn", "Zn", "Te", "Te", "Te", "Te", "Te", "Zn", "Zn", "Zn", "Zn", "Zn", "Te", "Te", "Te", "Te", "Te", "Zn", "Zn", "Zn", "Zn", "Zn", "Te", "Te", "Te", "Te", "Te", "Zn", "Zn", "Zn", "Zn", "Zn", "Te", "Te", "Te", "Te", "Te", "Au", "In", "In", "In", "In", "Au", "Au", "Au", "Au", "Au", "Au", "Au", "Au", "Au", "In", "Au", "In", "Au", "In", "Au", "Au", "In", "Au", "Au", "Au", "Au", "Au", "Au", "Au", "Au", "In", "In", "In", "In", "Au", "Au", "Au", "Au", "Au", "Au", "Au", "Au", "Au", "Au", "Au", "Au"], "cartesian_positions_angstrom": [[-4.521, 10.659, -16.138], [-0.171, 8.793, -16.145], [-3.929, 7.792, -15.904], [-0.086, 5.953, -15.973], [-6.502, 6.304, -15.73], [-1.894, 1.36, -15.757], [-2.394, 4.154, -15.628], [-5.295, 3.799, -15.14], [-2.307, 9.871, -14.589], [1.861, 4.539, -14.446], [-7.963, 4.046, -14.45], [0.321, 2.257, -13.53], [-0.571, 7.716, -13.678], [2.297, 8.475, -13.497], [0.106, 10.556, -13.26], [-0.738, 4.819, -13.416], [-3.633, 4.88, -13.15], [-3.659, 7.693, -13.164], [-4.845, 10.362, -13.198], [-5.908, 6.31, -12.221], [-1.912, 2.398, -11.959], [-2.404, 10.764, -11.893], [1.508, 6.444, -11.659], [-1.565, 6.514, -11.462], [-6.508, 8.499, -9.992], [-6.481, 4.345, -10.024], [2.175, 8.729, -9.904], [-2.12, 8.657, -9.9], [-2.118, 4.366, -9.847], [-4.353, 8.656, -8.456], [4.332, 8.616, -8.427], [0.039, 8.694, -8.366], [-4.351, 4.33, -8.43], [0.063, 4.278, -8.36], [-0.004, 10.847, -6.86], [-4.335, 6.497, -6.899], [-4.316, 10.793, -6.891], [0.01, 2.118, -6.862], [0.014, 6.487, -6.882], [2.162, 6.486, -5.35], [-2.162, 2.162, -5.35], [-2.162, 6.486, -5.35], [-2.162, 10.809, -5.35], [-6.486, 6.486, -5.35], [2.162, 8.647, -3.822], [-2.162, 4.324, -3.822], [-2.162, 8.647, -3.822], [-6.486, 4.324, -3.822], [-6.486, 8.647, -3.822], [-4.324, 8.647, -2.293], [0.0, 0.0, -2.293], [0.0, 4.324, -2.293], [0.0, 8.647, -2.293], [-4.324, 4.324, -2.293], [-4.324, 10.809, -0.764], [0.0, 2.162, -0.764], [0.0, 6.486, -0.764], [0.0, 10.809, -0.764], [-4.324, 6.486, -0.764], [-2.162, 6.486, 0.764], [-2.162, 10.809, 0.764], [-6.486, 6.486, 0.764], [2.162, 6.486, 0.764], [-2.162, 2.162, 0.764], [-2.162, 8.647, 2.293], [-6.486, 4.324, 2.293], [-6.486, 8.647, 2.293], [2.162, 8.647, 2.293], [-2.162, 4.324, 2.293], [0.0, 4.324, 3.822], [0.0, 8.647, 3.822], [-4.324, 4.324, 3.822], [-4.324, 8.647, 3.822], [-8.647, 4.324, 3.822], [0.0, 6.486, 5.35], [0.0, 10.809, 5.35], [-4.324, 6.486, 5.35], [-4.324, 10.809, 5.35], [0.0, 2.162, 5.35], [-6.48, 6.477, 6.866], [2.157, 6.492, 6.885], [-2.171, 2.177, 6.889], [-2.165, 6.477, 6.883], [-2.159, 10.821, 6.883], [-2.196, 8.65, 8.402], [-6.488, 8.628, 8.392], [2.102, 8.659, 8.407], [-2.178, 4.338, 8.444], [-6.453, 4.34, 8.414], [0.021, 4.297, 9.936], [-8.652, 4.395, 9.852], [-4.352, 8.722, 9.944], [-0.081, 8.694, 9.965], [-4.324, 4.38, 10.03], [0.062, 6.462, 11.455], [-4.422, 10.924, 11.378], [-0.146, 2.15, 11.456], [-0.078, 10.814, 11.525], [-4.209, 6.582, 11.548], [2.138, 7.129, 13.161], [-6.537, 6.714, 13.234], [-2.386, 10.748, 13.433], [-2.327, 1.317, 13.501], [-1.012, 5.723, 14.028], [-2.588, 8.085, 14.116], [-3.782, 5.52, 14.262], [-6.309, 4.502, 14.786], [3.957, 8.272, 14.905], [-4.724, 9.699, 14.786], [0.186, 8.092, 14.978], [1.361, 4.322, 14.922], [-4.557, 2.228, 15.439], [-1.923, 3.438, 15.278], [0.357, 2.017, 16.208], [-4.503, 7.402, 16.417], [2.201, 6.69, 16.576], [-2.542, 11.437, 16.967], [-1.946, 8.726, 16.741], [1.937, 9.618, 16.764], [-0.298, 5.439, 16.854], [-4.16, 4.64, 16.866], [-1.962, 3.477, 18.21], [-6.508, 5.452, 18.139], [0.136, 7.835, 18.442], [-4.403, 9.725, 18.122], [-2.496, 6.432, 18.328], [1.836, 3.897, 18.04], [-0.167, 10.694, 18.522], [3.941, 8.361, 18.246], [-0.2, 5.196, 19.774], [-4.771, 7.445, 19.826], [1.984, 9.485, 20.004], [-2.661, 11.723, 19.974], [-4.443, 4.597, 19.856], [0.093, 2.255, 19.791], [-2.147, 8.962, 19.933], [2.281, 6.581, 19.876], [-2.45, 6.393, 21.211], [1.794, 4.037, 21.492], [-0.253, 10.592, 21.48], [3.955, 8.395, 21.82], [-2.165, 3.485, 21.127], [-6.59, 5.44, 21.573], [0.071, 7.753, 21.484], [-4.271, 9.846, 21.566]]}}], "notes_on_the_results": {"notes": ["in cells 1, 2, 3 and 4 the two interfaces together are rich in the semiconductor's anions, as the search could choose among a face's endings and add atoms; a real contact with fewer to draw on could have another barrier", "the search could add or remove atoms at the chemical potentials given, as if from a reservoir, and the interface energy includes what that gained; had the two crystals been their only source, with pure elements left over, the same cells would give 0.76 J/m², or less if those elements reacted in turn", "the calculated gap is 0.2 to 0.4 eV narrower than the measured one"]}, "run_times": ["structure search with the learned potential PET-MAD, 5 runs (112 to 178 atoms): 756 to 1,505 s each on 16 vCPUs (AMD EPYC).", "r²SCAN relaxation in our DFT code, 2 runs (168 to 178 atoms): 243 to 448 s each on 60 vCPUs (AMD EPYC, Intel Xeon).", "r²SCAN single point in our DFT code (168 atoms): 729 s on 60 vCPUs (Intel Xeon).", "r²SCAN relaxation in our DFT code, 2 runs (112 to 145 atoms): 110 to 355 s each on 16 vCPUs (AMD EPYC, Intel Xeon).", "r²SCAN single point in our DFT code (112 atoms): 390 s on 16 vCPUs (Intel Xeon).", "r²SCAN single point in our DFT code, 2 runs (145 to 178 atoms): 188 to 311 s each on 60 vCPUs (AMD EPYC, Intel Xeon)."]}